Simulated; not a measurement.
{"formula": "Hf2CP", "space_group": "P6_3/mmc", "property": "shifts of the vibrations at Γ with pressure", "method": {"name": "harmonic modes at Γ, from force constants by perturbation theory in r²SCAN, in cells with 2% less and more volume, with the shape and atoms relaxed", "program": "The DFT code, with our own scripts for the modes and their slopes", "known_error": "In our only test on a metal, Sb, the slope was nearly twice the measured one, while in 14 insulators without moments, half of 62 measured slopes, all under 10 cm⁻¹ per GPa, were met within 0.4."}, "notes": ["A Grüneisen parameter is −d ln ν/d ln V, and a slope is that times the frequency over the bulk modulus, both at zero pressure and 0 K.", "In our tests, two codes' Grüneisen parameters differed by up to 0.15 for lines above 170 cm⁻¹, and mostly by up to 0.4 for those from 90 to 150, and none under 90 was compared. For a line near 90 cm⁻¹ that pressure softens fast, they were −5.9 and −4.4.", "In our tests on 20 non-magnetic metals in r²SCAN, 1.5 times the k-points along each axis changed the highest line's Grüneisen parameter by 3% or less in 18, and by 10 and 14% in the other two.", "The k-points can move a metal's low modes far: in our tests a denser mesh raised one by half in one metal, and made a large imaginary one real in another.", "The values leave out spin–orbit coupling."], "caution": "Some of these results are doubtful; see the notes after them.", "values": {"highest_mode_slope_cm-1_per_GPa": 3.5, "highest_mode_gruneisen_parameter": 1.26, "least_gruneisen_parameter_of_modes_from_50_cm-1": 1.14, "modes": [{"frequency_cm-1": 85, "symmetry": "E2u", "allowed_in": "neither Raman nor infrared", "gruneisen_parameter": 1.5, "slope_cm-1_per_GPa": 0.7, "kinetic_energy_and_motion": "Hf 98%"}, {"frequency_cm-1": 106, "symmetry": "E2g", "allowed_in": "Raman", "gruneisen_parameter": 1.7, "slope_cm-1_per_GPa": 0.9, "kinetic_energy_and_motion": "Hf 93%"}, {"frequency_cm-1": 129, "symmetry": "E1g", "allowed_in": "Raman", "gruneisen_parameter": 1.8, "slope_cm-1_per_GPa": 1.2, "kinetic_energy_and_motion": "Hf 100%"}, {"frequency_cm-1": 131, "symmetry": "B2u", "allowed_in": "neither Raman nor infrared", "gruneisen_parameter": 1.3, "slope_cm-1_per_GPa": 0.9, "kinetic_energy_and_motion": "Hf 98%"}, {"frequency_cm-1": 161, "symmetry": "B1g", "allowed_in": "neither Raman nor infrared", "gruneisen_parameter": 1.2, "slope_cm-1_per_GPa": 1.0, "kinetic_energy_and_motion": "Hf 94%"}, {"frequency_cm-1": 210, "symmetry": "A1g", "allowed_in": "Raman", "gruneisen_parameter": 1.14, "slope_cm-1_per_GPa": 1.2, "kinetic_energy_and_motion": "Hf 100%"}, {"frequency_cm-1": 278, "symmetry": "E2g", "allowed_in": "Raman", "gruneisen_parameter": 1.45, "slope_cm-1_per_GPa": 2.1, "kinetic_energy_and_motion": "P 93%"}, {"frequency_cm-1": 280, "symmetry": "E1u", "allowed_in": "infrared", "gruneisen_parameter": 1.47, "slope_cm-1_per_GPa": 2.2, "kinetic_energy_and_motion": "P 91%"}, {"frequency_cm-1": 348, "symmetry": "A2u", "allowed_in": "infrared", "gruneisen_parameter": 2.1, "slope_cm-1_per_GPa": 3.8, "kinetic_energy_and_motion": "P 78%"}, {"frequency_cm-1": 374, "symmetry": "B1g", "allowed_in": "neither Raman nor infrared", "gruneisen_parameter": 1.64, "slope_cm-1_per_GPa": 3.2, "kinetic_energy_and_motion": "P 94%"}, {"frequency_cm-1": 511, "symmetry": "E1u", "allowed_in": "infrared", "gruneisen_parameter": 1.68, "slope_cm-1_per_GPa": 4.5, "kinetic_energy_and_motion": "C 97%; stretches Hf–C"}, {"frequency_cm-1": 513, "symmetry": "E2u", "allowed_in": "neither Raman nor infrared", "gruneisen_parameter": 1.64, "slope_cm-1_per_GPa": 4.4, "kinetic_energy_and_motion": "C 98%; stretches Hf–C"}, {"frequency_cm-1": 524, "symmetry": "B2u", "allowed_in": "neither Raman nor infrared", "gruneisen_parameter": 1.29, "slope_cm-1_per_GPa": 3.5, "kinetic_energy_and_motion": "C 98%; stretches Hf–C"}, {"frequency_cm-1": 524, "symmetry": "A2u", "allowed_in": "infrared", "gruneisen_parameter": 1.26, "slope_cm-1_per_GPa": 3.5, "kinetic_energy_and_motion": "C 86%; stretches Hf–C"}], "bulk_modulus_GPa": 191, "percent_change_of_axes_for_1_percent_of_volume": {"a": 0.37, "c": 0.26}}, "structure": {"cell": {"a": 3.422, "c": 11.964}, "sites": [["Hf", "4f", "1/3", "2/3", 0.6046], ["C", "2a", 0, 0, 0], ["P", "2c", "1/3", "2/3", 0.25]], "relaxed_in": "r²SCAN", "starting_structure": "a calculated one, made by putting other elements into a structure from the Materials Project or the Crystallography Open Database and relaxing it with the learned potential PET-OMat"}, "ground_state": {"method": "r²SCAN", "program": "dft", "energy_above_hull_meV_per_atom": 25, "magnetic_order": "none"}, "notes_on_the_results": {"notes": ["If it's really a metal, free electrons largely hide the infrared lines.", "A separate calculation of its harmonic spectrum, by frozen waves, found no imaginary mode at its own wavevectors."]}, "run_times": {"this_property": ["r²SCAN relaxation in a fixed cell, 5 runs (8 atoms, 1,125 k-points): from 4 s (1 step) to 11 s (3 steps) on 16 vCPUs, summing to 34 s.", "r²SCAN DFPT Γ-point phonons with their ground state, 3 runs (8 atoms, 1,125 k-points): 4.0 to 7.9 min each on 16 vCPUs, summing to 16 min.", "Together these used 4.5 vCPU-hours."]}}